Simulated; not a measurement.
{"formula": "Tl2In2Se3", "space_group": "C2/m", "property": "electric field gradients and quadrupole couplings", "method": {"name": "r²SCAN+rVV10", "program": "dft", "known_error": "In our tests on 74 crystals, 83 quadrupole couplings of various elements lay typically 10% from the measured ones, and within 25% four times in five, though small ones can be far off."}, "notes": ["The gradients are for atoms at rest. Vzz is the tensor's principal value of largest size. A coupling is the size of eQVzz/h, for the isotope's tabulated quadrupole moment Q (Stone, IAEA, INDC(NDS)-0833, 2021). A site's number counts its element's sites in the structure's order.", "Spin–orbit coupling is left out, which can move the gradients at and beside Tl and In. In our tests it moved some heavy elements' by next to nothing, and Bi's in Bi₂Se₃ by over half.", "We haven't compared a gradient at Tl1, Tl2 and Tl3 with measurement, so the known error doesn't cover it."], "caution": "The crystal's structure or ground state is in some doubt; see the notes after the results.", "values": {"sites": {"Tl1": {"Vzz_1e21_V_per_m2": -6.71, "asymmetry": 0.0}, "Tl2": {"Vzz_1e21_V_per_m2": -11.1, "asymmetry": 0.6}, "Tl3": {"Vzz_1e21_V_per_m2": -5.98, "asymmetry": 0.16}, "In": {"Vzz_1e21_V_per_m2": -10.6, "asymmetry": 0.05, "Vzz_axis": "towards a neighbouring In", "isotope": "115In", "quadrupole_coupling_size_MHz": 198, "highest_NQR_line_MHz": 33.0}, "Se1": {"Vzz_1e21_V_per_m2": -15.0, "asymmetry": 0.79}, "Se2": {"Vzz_1e21_V_per_m2": -15.6, "asymmetry": 0.62}}}, "structure": {"cell": {"a": 7.304, "b": 12.492, "c": 9.656, "beta": 103.79}, "sites": [["Tl", "2a", 0, 0, 0], ["Tl", "2d", 0, 0.5, 0.5], ["Tl", "4g", 0, 0.3412, 0], ["In", "8j", 0.0489, 0.17, 0.6476], ["Se", "4i", 0.2505, 0, 0.7521], ["Se", "8j", 0.2412, 0.1666, 0.2314]], "relaxed_in": "r²SCAN+rVV10", "starting_structure": "a guess, made by putting other elements into another crystal's structure, and relaxing or resizing it with learned potentials"}, "ground_state": {"method": "r²SCAN+rVV10", "program": "dft", "energy_above_hull_meV_per_atom": 5, "magnetic_order": "none"}, "notes_on_the_results": {"notes": ["Among the atoms of In, Vzz lies along 2 different directions.", "By Löwdin's projections, In's p orbital along the axis of Vzz holds 0.68 electrons, and the two across it 0.49 each on average. These counts move charge from anions to cations, so they compare only between sites with like neighbours, and to about 0.03 electron. In our tests an imbalance of under 0.2 electron followed the gradient poorly.", "At Tl1, Tl2, Tl3, Se1 and Se2, a coarser mesh of k-points may change the gradient by up to a quarter, or by 0.04 × 10²¹ V/m² where it is small.", "The remaining notes are on the crystal's structure and ground state.", "The crystal's relaxation began in space group Cm with 14 atoms in the primitive cell, and ended within 0.03 Å of the higher symmetry of space group C2/m.", "The ground state's bands, in r²SCAN+rVV10, touch or overlap only slightly, and that functional can close a real gap."]}, "run_times": {"this_property": ["r²SCAN+rVV10 single point with electric field gradients, 2 runs (14 atoms): 17 s (245 k-points) and 74 s (486 k-points) on 16 vCPUs.", "r²SCAN+rVV10 single point (14 atoms, 245 k-points): 24 s on 16 vCPUs (AMD EPYC).", "Together these used 31 vCPU-minutes."]}}